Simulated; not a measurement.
{"fragment": "CH3CCHC(CH3)O", "formula": "C5H7O", "face": "Ni₂Al₃(10-11)", "about": "Part of a network of reactions for the thermal atomic layer deposition of Ni2Al3 on itself. The slab was cut from the crystal at rev-vdW-DF2's lattice (a = 4.023, c = 4.895 Å), and is 8.5 Å thick, with its lowest 56% of atoms held and Al outermost. In rev-vdW-DF2 it had the lowest surface energy of 27 endings of 9 low-index faces that aren't polar, each in its smallest cell, at chemical potentials midway between those of the film's equilibria with its two neighbouring solids. In rev-vdW-DF2's tests of this slab with Cl, CO and an adatom, a finer k-mesh than the energies' moved an energy of adsorption by up to 0.01 eV (0.9%), a wider cell (where the site was the same) by 0.01 eV (0.9%), and more held layers by 0.04 eV (2.9%), where the percentages are of those energies' mean size.", "method": "Plane-wave PAW DFT. rev-vdW-DF2 made the structures and vibrations, from starts that learned potentials proposed, and r²SCAN+rVV10, optB88-vdW and RPBE are single points on those structures. optB88-vdW is close kin to rev-vdW-DF2, so their agreement shows little, and RPBE has no dispersion, so it binds large fragments too weakly. A star marks what is adsorbed. Each fragment is alone in its cell on a clean face, where a film that grows is crowded and rough. Energies are electronic, with no zero-point energy unless they say so. The slab is Al60Ni30, with its lowest 50 atoms held, in a cell of 1.21 nm² by 27.5 Å, with a dipole correction. Its k-mesh is 2×2 shifted for structures and 3×3 for energies, which are extrapolated from a Gaussian smearing of 0.2 eV. Each energy had a search for lower electronic states. rev-vdW-DF2's also tested for a magnet, and the other methods have spin only where it found one. Free molecules and solids were relaxed in rev-vdW-DF2 too, in cells and meshes of their own, and each method has one cutoff for them and the slab. Atoms count as bonded within 1.22 times the sum of their covalent radii plus 0.1 Å, and hollows of different stacking aren't told apart. Wavenumbers are with the slab held still, so by the reduced mass the stretch of a bond to one of its atoms is too low, by up to about half where that atom is much the lighter.", "search": "The learned potential PET-MAD relaxed 112 starts, which were made by docking it at random sites. It then tried 96 changes to the lowest. Another learned potential relaxed 144 more starts. DFT relaxed 5 of the proposed structures.", "known_errors": ["Against 9 binding energies of H, O and small molecules on Ru, Rh and Ir, derived from measurements, the mean absolute error was 0.33 eV (29% of the mean size) in rev-vdW-DF2, 0.49 (43%) in r²SCAN+rVV10, 0.33 (29%) in optB88-vdW and 0.29 (25%) in RPBE. In rev-vdW-DF2, all of them were too strong. RPBE's error is mostly that of NH₃ and two alkanes, which it binds too weakly or not at all. In rev-vdW-DF2, 7 differences between them of over 0.2 eV (0.61 on average) were 25% off, and 100% had the right sign. So rev-vdW-DF2 missed our pass mark (0.2 eV and 25%, with differences under 50% off and 85% right in sign). Trends between faces are barely tested. No measured case had a halogen, a precursor or a large ligand, or was on Mo or a compound.", "A random 75 early fragments were searched again, about three times as hard and from another seed. In rev-vdW-DF2 that found a state over 0.1 eV lower (3% of a mean formation energy) in 6 of them, by at most 0.8 eV. The larger ones among them had had about 50 to 65 starts on PET-MAD, where later ones have 112."], "first_starts_that_became_something_else_on_PET-MAD": {"CH3CCHCCH3* + O*": 1, "cyclo[C(CH3)(O)C(CH3)CH]*": 1}, "formation_energy_eV": {"reaction": "5 CH4(g) + H2O(g) → CH3CCHC(CH3)O* + 7.5 H2(g)", "rev-vdW-DF2": 3.07, "r²SCAN+rVV10": 3.56, "optB88-vdW": 2.89, "RPBE": 4.83, "range": "1.94 eV, 54% of their mean size (0.67 eV without RPBE)", "signs": "agree"}, "in_rev-vdW-DF2": {"bonded": "C to 2 Al; C to 1 Al; O to 1 Al", "bonds_to_the_slab_Å": {"C5–Al(s)": [1.99, 2.1], "C6–Al(s)": [2.28], "O13–Al(s)": [1.82]}, "own_bonds_Å": {"C1–C5": 1.54, "C5–C6": 1.52, "C6–C8": 1.4, "C8–C9": 1.49, "C8–O13": 1.31}, "bader_charge_e": -2.26, "bader_charges_e": {"C1": 0.02, "C5": -1.23, "C6": -0.38, "C8": 0.65, "C9": 0.01, "O13": -1.34}, "work_function_eV": {"clean": 3.87, "with_it": 3.58}, "largest_move_of_a_slab_atom_Å": 0.43, "poses_and_their_eV_above_it_on_the_structures_mesh": [["C to 2 Al; C to 1 Al; O to 1 Al", 0.0], ["C to 2 Al; C to 1 Al; O to 1 Al", 0.14], ["C to 1 Al (×2); O to 2 Al", 0.16], ["C to 2 Al; C to 1 Al; O to 1 Al", 0.22], ["C to 2 Al; O to 2 Al", 0.34]], "structure_Å": "C1 0.00 0.00 2.71; H2 0.13 0.94 3.28; H3 -1.06 -0.06 2.41; H4 0.19 -0.83 3.41; C5 0.95 -0.07 1.50; C6 2.37 -0.24 2.01; H7 2.54 -1.16 2.58; C8 3.20 0.82 2.43; C9 4.34 0.61 3.37; H10 4.42 -0.43 3.72; H11 5.28 0.91 2.87; H12 4.22 1.28 4.24; O13 3.08 2.03 1.95; Al(s) 0.15 1.22 0.05; Al(s) 0.61 -1.43 0.09; Al(s) 3.43 -0.72 0.05; Al(s) 2.76 2.16 0.16"}, "run_times": ["a search for a fragment's poses with the learned potential PET-MAD (103 atoms): 929 s on 16 vCPUs (Intel Xeon).", "relaxations with a learned potential, and not DFT (103 atoms): 38 s on one shared H100.", "rev-vdW-DF2 relaxation of a slab, 6 runs (90 to 103 atoms): 31 to 349 s each on 16 vCPUs (AMD EPYC, Intel Xeon).", "rev-vdW-DF2 single point on a slab, with a search for lower electronic states, 3 runs (90 to 103 atoms): 22 to 587 s each on 16 vCPUs (AMD EPYC, Intel Xeon).", "r²SCAN+rVV10 single point on a slab, with a search for lower electronic states, 2 runs (90 to 103 atoms): 209 to 357 s each on 16 vCPUs (Intel Xeon).", "optB88-vdW single point on a slab, with a search for lower electronic states, 2 runs (90 to 103 atoms): 48 to 123 s each on 16 vCPUs (AMD EPYC, Intel Xeon).", "RPBE single point on a slab, with a search for lower electronic states, 2 runs (90 to 103 atoms): 105 to 205 s each on 16 vCPUs (Intel Xeon).", "rev-vdW-DF2 force constants of an adsorbate by finite differences in the DFT code, 3 runs (103 atoms): 434 to 673 s each on 16 vCPUs (AMD EPYC, Intel Xeon)."]}